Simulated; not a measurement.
{"formula": "C9H7ClO2", "space_group": "P2_1/c", "property": "band gap", "method": {"name": "HSE06, without phonons or spin–orbit coupling, but for the values that name the coupling", "program": "dft", "known_error": "In our tests on crystals of molecules or rare-gas atoms, HSE06's gap was 2 to 4.6 eV narrower than our G₀W₀'s and 3.8 narrower than one measured band gap, though 0.3 above one edge of absorption."}, "notes": ["HSE06's band edges were sought on its k-mesh, at points where the ground state's bands lie at or near their edges, and where its own levels pointed to a narrower gap. So a place that symmetry doesn't fix is usually taken from those bands, and is only rough.", "Coordinates of k are in the reciprocal axes of the conventional cell."], "structure": {"cell": {"a": 5.566, "b": 11.186, "c": 11.699, "beta": 99.58}, "sites": [["C", "4e", 0.0303, 0.1778, 0.2225], ["C", "4e", 0.047, 0.185, 0.3576], ["C", "4e", 0.1489, 0.0501, 0.2346], ["C", "4e", 0.1655, 0.0575, 0.3693], ["C", "4e", 0.2896, 0.2323, 0.2343], ["C", "4e", 0.3055, 0.2413, 0.3705], ["C", "4e", 0.3901, 0.1498, 0.9354], ["C", "4e", 0.4091, 0.1067, 0.2456], ["C", "4e", 0.4258, 0.1142, 0.3801], ["H", "4e", 0.094, 0.7193, 0.0973], ["H", "4e", 0.0856, 0.526, 0.6803], ["H", "4e", 0.1231, 0.7061, 0.342], ["H", "4e", 0.1143, 0.514, 0.9236], ["H", "4e", 0.3262, 0.553, 0.5161], ["H", "4e", 0.4145, 0.5916, 0.0568], ["H", "4e", 0.4457, 0.5772, 0.2995], ["O", "4e", 0.2484, 0.0773, 0.9676], ["O", "4e", 0.3722, 0.6349, 0.5495], ["Cl", "4e", 0.3733, 0.1505, 0.6483]], "relaxed_in": "r²SCAN+rVV10", "starting_structure": "a measured one from the Crystallography Open Database"}, "values": {"band_gap_eV": 5.77, "gap_type": "indirect", "valence_top_at": "near k = (0.38, 0, 0.2)", "conduction_bottom_at": "near k = (0, 0.35, 0)", "least_direct_gap_eV": 5.8, "least_direct_gap_at": "Γ", "band_gap_with_spin_orbit_eV": 5.77}, "ground_state": {"method": "r²SCAN+rVV10", "program": "dft", "energy_above_hull_meV_per_atom": 480, "band_gap_eV": 4.6, "magnetic_order": "none"}, "notes_on_the_results": {"notes": ["Spin–orbit coupling doesn't change the gap in r²SCAN on this structure, and so is taken not to change HSE06's.", "The remaining notes are on the crystal's structure and ground state.", "Its volume ends 6% smaller than in the measured structure from which it began. The calculation leaves out thermal and zero-point expansion."]}, "run_times": {"this_property": ["HSE06 single point with band energies (76 atoms, 8 k-points, bands at 7 k-points): 77 s on 32 vCPUs (Intel Xeon).", "r²SCAN single point, 2 runs (76 atoms): 15 s (16 k-points) and 38 s (72 k-points) on 16 vCPUs (Intel Xeon).", "r²SCAN single point with band energies, 3 runs (76 atoms, 16 k-points): from 39 s (bands at 37 k-points) to 59 s (bands at 63 k-points) on 16 vCPUs (Intel Xeon), summing to 2.4 min.", "r²SCAN+SOC single point with band energies (76 atoms, 16 k-points, with a search for the band edges over many further k-points): 74 s on 16 vCPUs (Intel Xeon).", "Together these used 1.9 vCPU-hours.", "Of these, the runs added for a study of the band edges with spin–orbit coupling (methods run: r²SCAN, r²SCAN+SOC) used 72 vCPU-minutes.", "A calculation may also rest on runs that weren't added for it."]}}